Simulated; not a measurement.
{"formula": "AgGaTe2", "space_group": "I-42d", "property": "the optical frequencies, with the atoms that move in each", "method": {"name": "lattice dynamics at Γ, starting from the crystal as relaxed in r²SCAN", "program": "our DFT code", "run_in": "r²SCAN", "as_run": ["Our DFT code calculated the vibrations at Γ by perturbation theory in r²SCAN, for the relaxed crystal."], "in_general": "The harmonic frequencies at the zone centre of the primitive cell are calculated in the ground state's own method and magnetic order, for a metal or an insulator. They leave out the longitudinal shift, anharmonicity and the rest of the zone, so they can't show that a crystal is stable. Against 15 or more crystals' measurements, r²SCAN's and HSE06's highest frequency was typically 2 or 3% off, more if soft. Our DFT code gives the force constants, or VASP the forces on displaced atoms, from which our own scripts take them. The scripts impose the crystal's symmetry and the acoustic sum rule, and find the modes."}, "notes": ["Our DFT code calculated the vibrations at Γ by perturbation theory in r²SCAN, for the relaxed crystal."], "structure": {"cell": {"a": 6.365, "c": 12.123}, "sites": [["Ag", "4a", 0, 0, 0], ["Ga", "4b", 0, 0, 0.5], ["Te", "8d", 0.2694, 0.25, 0.125]], "relaxed_in": "r²SCAN", "starting_structure": "a measured one from the Crystallography Open Database"}, "values": {"lowest_optical_vibration_at_Γ_in_cm⁻¹": 30, "highest_vibration_at_Γ_without_the_longitudinal_shift_in_cm⁻¹": 201}, "notes_on_the_results": {"notes": ["Optical vibrations at Γ in cm⁻¹, each with the element that has the largest share of its kinetic energy: 30 (×2, 55% Ag), 53 (43% Ag), 57 (68% Ag), 67 (×2, 48% Te), 111 (×2, 59% Ag), 121 (100% Te), 126 (100% Te), 127 (53% Te), 130 (64% Te), 133 (×2, 60% Te), 140 (100% Te), 192 (×2, 60% Ga), 193 (56% Ga), 199 (77% Ga), 201 (×2, 76% Ga). In a polar crystal these are the transverse frequencies.", "Each element's frequency in cm⁻¹, if one of its atoms moved in every primitive cell, all in step, with the other atoms held, as a root mean square over sites and directions: Ag 87, Ga 167 and Te 122. The root mean square of all the frequencies at Γ, with the three acoustic ones as zero, is 128 cm⁻¹."]}, "run_times": {"this_calculation": ["Our DFT code, r²SCAN DFPT Γ-point phonons with their ground state, 2 runs (8 atoms): 3.3 min (147 k-points) and 9.9 min (600 k-points) on 16 vCPUs."]}}